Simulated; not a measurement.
{"subject": "Diffusion of one H adatom on bare RuO₂(110)", "series": ["Adatoms on bare RuO₂(110), in which the adatom changes", "H adatoms on bare faces of compounds and semiconductors, in which the substrate changes"], "substrate": "The cell has Ru₃₆O₇₂ and one adatom, in 11.25 × 11.25 Å at 112°, and is 24.3 Å high. The slab was cut from the bulk crystal, with 3 trilayers. The lowest is held at the bulk's places. Its lattice constants are r²SCAN+rVV10's. This slab's lowest state is magnetic in r²SCAN+rVV10, and more weakly so in RPBE, which wasn't checked against a measurement. In rev-vdW-DF2 the slab's moments of over 0.3 μB are all parallel. The clean slab was relaxed in each semilocal method, also from one random shake, which found nothing lower by over 0.02 eV.", "method": {"rev-vdW-DF2": "Plane-wave PAW in the DFT code, with a cutoff of 510 eV (the middle of a smooth one), 3 × 3 k-points centred on Γ, Gaussian smearing of 0.15 eV extrapolated to zero, and a dipole correction. Spin is collinear, with a free moment. Each site and saddle is converged to 0.03 eV/Å on DFT's own forces, and each saddle's DFT curvature along its path is negative or nearly zero, unless a doubt says otherwise. Forces had an SCF tolerance of 1e-6 eV an atom, which is looser than the default. Each energy had the default, and the program's search for lower electronic states. In a magnetic slab that search keeps the order of the slab's moments.", "r²SCAN+rVV10": "Converged in the same way in the same cell, with a cutoff of 570 eV. Its points began at rev-vdW-DF2's, and it had no search of its own for other sites or paths.", "RPBE": "Converged in the same way in the same cell, with a cutoff of 510 eV. Its points began at rev-vdW-DF2's, and it had no search of its own for other sites or paths.", "search": "The learned potential PET-MAD-S v1.6.0 and then PET-OMAD-S v1.0.0, corrected to this case's 35 rev-vdW-DF2 points, proposed the structures. From 11 unlike places it found 3 sites and traced 6 paths between sites. Exchange with the surface's atoms isn't covered. Every energy here is DFT's, but which sites a saddle joins, and the stability of each point in other directions, rest on that corrected potential.", "left_out": "The energies have no zero-point or thermal part, and no spin–orbit coupling. The cell is neutral, and the surface has no defects but those named."}, "known_errors": ["Against 87 measured barriers on flat faces, mostly of metals, r²SCAN+rVV10's median error is 26% (0.08 eV), more often too high than too low, which misses our mark of 20%. Between cases that share an adatom or a substrate and differ by over 0.1 eV, it has the right order in 169 of 186 pairs, with a mean error of 47% of the mean difference. The measurements have errors too, and those of different laboratories sometimes differ severalfold. Only 9 of them aren't on metals (Ge(001), Si(001), TiO2(110), graphene), and there the median error is 31% (0.09 eV), or 26% in PBEsol.", "Against 26 measured adsorption energies of metal atoms, nearly all on metals, r²SCAN+rVV10's median error is 26% (0.53 eV; always guessing the measured median gives 15%), and it binds too strongly in 21. That misses our mark of 10%.", "A harder search from other starts, begun on another potential, was made for 19 random cases of this sort (4 slower ones, on the less symmetric faces above all, had not ended, and may do worse). It changed 1 of 18 barriers by over 0.03 eV (+0.12 eV), and 3 more had a value in only one of the searches. Rearranged structures are only met by chance, and it met one over 0.1 eV below the usual search's lowest in 4 of those cases. In one its lowest site was 0.1 eV (3%) lower.", "Thicker or wider slabs of this sort weren't tried with an adatom."], "meanings": "An adsorption energy is from the clean slab and the free atom, and is negative where the atom binds. A barrier for hopping is the highest saddle on the lowest route that was found from the adatom's lowest site to a copy of it, less that site's energy. A structure counts as rearranged, and not as a site, if an atom of the slab has left its place, or if the adatom lies over 2 Å below where it would touch the slab from above (by covalent radii).", "energies_eV": {"barrier for hopping, in any other direction": {"rev-vdW-DF2": 2.162, "r²SCAN+rVV10": 2.307, "RPBE": 2.256}, "adsorption energy": {"rev-vdW-DF2": -3.502, "r²SCAN+rVV10": -3.511, "RPBE": -3.237}}, "not_found": ["rev-vdW-DF2 has no barrier for hopping in the easiest direction, as it didn't converge on a saddle at the top of the path."], "agreement_between_methods": ["The adsorption energy spans 0.274 eV among these 3 methods, or 8% of their mean size.", "They agree on the sign of each energy that more than one of them gives."], "rates_per_second": {"about": "At 25, 100, 250 and 400 °C, for crossing one copy of that saddle from the site that its barrier counts from, by transition-state theory with no tunnelling or recrossing. Every method takes rev-vdW-DF2's prefactors, which treat the adatom alone, on a held slab, as a quantum harmonic oscillator. The prefactors haven't been checked against measurements, and an error of 0.1 eV in a barrier changes a rate 49-fold at 25 °C and 5.6-fold at 400 °C.", "hopping, in any other direction": {"prefactor": "3.3e15, 1.1e15, 3.3e14, 1.7e14 (from vibrations of 13.3, 23.7 and 106.1 THz at the site, and 16.5 and 47.7 THz across the saddle)", "rev-vdW-DF2": "9.3e-22, 6.9e-15, 4.9e-7, 1.1e-2", "r²SCAN+rVV10": "3.3e-24, 7.6e-17, 2.0e-8, 9.3e-4", "RPBE": "2.4e-23, 3.7e-16, 6.1e-8, 2.2e-3", "fastest_over_slowest": "2.8e2, 91, 25, 12"}}, "routes_in_rev-vdW-DF2": {"barrier for hopping, in any other direction": "The route runs across the [001] rows. On the corrected potential the route has 5 moves, of 1.1, 2.2, 2.0, 2.0 and 2.2 Å, and advances by (3.5, 5.2) Å."}, "sites_and_saddles_in_rev-vdW-DF2": {"lowest site": {"nearest_neighbours_A": "1 O at 0.97", "height_over_the_clean_slab's_outermost_atom_A": 0.98, "most_displaced_atom_of_the_slab": "O, by 0.27 Å", "adatom's_Bader_charge_e": 0.55, "adatom's_Hirshfeld_moment_muB_along_the_top_layer's": 0.0, "change_in_the_work_function_eV": -0.38, "atoms_around_the_adatom_A": "H 0.00 0.00 0.00; O -0.36 -0.54 -0.73; Ru -1.59 0.42 -2.11; Ru 0.97 -1.32 -2.11; O -0.48 2.02 -2.14; O 2.06 0.30 -2.14; O -2.88 1.29 -1.03; O 2.26 -2.20 -1.03; O -0.30 -0.45 -3.41; Ru 1.47 2.17 -2.31; O -0.12 -2.93 -2.17; O -2.68 -1.20 -2.17"}, "saddle of the hop in another direction": {"energy_over_the_lowest_site_eV": 2.162, "nearest_neighbours_A": "1 O at 1.36, 1 Ru at 1.68", "height_over_the_clean_slab's_outermost_atom_A": -0.23, "most_displaced_atom_of_the_slab": "O, by 0.16 Å", "adatom's_Bader_charge_e": 0.22, "adatom's_Hirshfeld_moment_muB_along_the_top_layer's": 0.0, "change_in_the_work_function_eV": 0.0, "adatom's_rough_share_of_the_motion_along_the_path": 0.66, "atoms_around_the_adatom_A": "H 0.00 0.00 0.00; O -0.91 0.38 -0.94; Ru 1.20 0.53 -1.05; O -0.61 -1.99 0.22; O 1.77 -1.37 -0.95; Ru -1.98 -1.26 -0.91; O 0.51 2.38 -0.92; Ru -1.45 2.28 -1.10; O -0.66 -2.11 -2.20; Ru 0.64 -2.95 -0.88; O 1.05 0.47 -2.96; O -3.24 -0.37 0.22; O 3.12 0.63 -0.91; O -3.26 -0.36 -2.20; O -1.48 2.24 -2.97; Ru 3.71 -1.24 -1.10; O -3.41 2.15 -0.94"}, "other site 1": {"energy_over_the_lowest_site_eV": 1.297, "nearest_neighbours_A": "1 O at 0.98", "height_over_the_clean_slab's_outermost_atom_A": 0.15, "most_displaced_atom_of_the_slab": "O, by 0.35 Å", "adatom's_Bader_charge_e": 0.57, "adatom's_Hirshfeld_moment_muB_along_the_top_layer's": 0.0, "change_in_the_work_function_eV": -0.22, "atoms_around_the_adatom_A": "H 0.00 0.00 0.00; O -0.04 -0.05 -0.98; Ru 1.12 1.65 -1.28; O -0.20 2.45 -0.15; O 2.35 0.72 -0.15; Ru 0.56 -2.01 -1.45; Ru -2.08 -0.22 -1.45; O -1.40 -2.07 -1.33; O 2.52 -1.84 -1.27; O -2.64 1.66 -1.27; O 2.32 0.67 -2.57; O -0.24 2.41 -2.57; Ru 3.61 -0.20 -1.25; Ru -1.53 3.28 -1.25; O 0.59 -1.88 -3.34; O -1.97 -0.14 -3.34; O 2.18 3.21 -1.40"}}, "clean_surface": {"work_function_eV": {"rev-vdW-DF2": 5.67, "r²SCAN+rVV10": 5.67, "RPBE": 5.34}, "top_layer's_d_band_centre_from_the_Fermi_level_eV": {"rev-vdW-DF2": {"Ru": -1.2}}, "largest_Hirshfeld_moment_of_an_atom_muB": {"rev-vdW-DF2": 0.47, "r²SCAN+rVV10": 1.47, "RPBE": 0.63}}, "free_atom": {"moment_muB": {"rev-vdW-DF2": 1.0, "r²SCAN+rVV10": 1.0, "RPBE": 1.0}}, "run_times": ["r²SCAN+rVV10 relaxation of a clean slab (108 atoms): 1,003 s on 16 vCPUs (AMD EPYC).", "rev-vdW-DF2 relaxation of a clean slab, 2 runs (108 atoms): 111 to 1,212 s each on 16 vCPUs (AMD EPYC).", "search for sites and paths on the learned potential PET-MAD-S v1.6.0 (109 atoms): 944 s on 8 vCPUs (AMD EPYC).", "rev-vdW-DF2 single points that steer the search in the DFT code, 6 runs (109 atoms): 157 to 583 s each on 16 vCPUs (AMD EPYC, AMD EPYC 9755, Intel Xeon, Intel Xeon Platinum 8488C).", "search for sites and paths on the learned potential PET-OMAD-S v1.0.0, corrected to the DFT points so far, 4 runs (109 atoms): 816 to 2,665 s each on 8 vCPUs (AMD EPYC).", "rev-vdW-DF2 points that settle a minimum, and its search for lower states, in the DFT code, 2 runs (109 atoms): 964 to 1,048 s each on 16 vCPUs (AMD EPYC, Intel Xeon 6975P-C).", "rev-vdW-DF2 points that settle a saddle, and its search for lower states, in the DFT code, 4 runs (109 atoms): 861 to 8,147 s each on 16 vCPUs (AMD EPYC, Intel Xeon).", "rev-vdW-DF2 single point of a clean slab, with the search for lower states, in the DFT code (108 atoms): 572 s on 16 vCPUs (AMD EPYC).", "rev-vdW-DF2 states of a free atom in the DFT code (1 atoms): 23 s on 8 vCPUs (AMD EPYC).", "rev-vdW-DF2 single points for the adatom's vibrations in the DFT code, 2 runs (109 atoms): 839 to 1,875 s each on 16 vCPUs (Intel Xeon).", "r²SCAN+rVV10 single point of a clean slab, with the search for lower states, in the DFT code (108 atoms): 760 s on 16 vCPUs (AMD EPYC).", "r²SCAN+rVV10 states of a free atom in the DFT code (1 atoms): 39 s on 8 vCPUs (AMD EPYC).", "r²SCAN+rVV10 points that settle a minimum, and its search for lower states, in the DFT code (109 atoms): 912 s on 32 vCPUs (AMD EPYC).", "r²SCAN+rVV10 points that settle a saddle, and its search for lower states, in the DFT code (109 atoms): 693 s on 32 vCPUs (AMD EPYC).", "RPBE relaxation of a clean slab, 2 runs (108 atoms): 69 to 677 s each on 16 vCPUs (AMD EPYC, Intel Xeon).", "RPBE single point of a clean slab, with the search for lower states, in the DFT code (108 atoms): 372 s on 16 vCPUs (AMD EPYC).", "RPBE states of a free atom in the DFT code (1 atoms): 10 s on 8 vCPUs (AMD EPYC).", "RPBE points that settle a minimum, and its search for lower states, in the DFT code (109 atoms): 2,705 s on 16 vCPUs (Intel Xeon).", "RPBE points that settle a saddle, and its search for lower states, in the DFT code (109 atoms): 682 s on 16 vCPUs (Intel Xeon)."]}